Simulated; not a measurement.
{"material": "amorphous Si₆₅Al₂₁Zr₁₄ oxynitride with 51% N", "nominal_atomic_percent": {"Al": 8.37, "N": 30.68, "O": 29.48, "Si": 25.9, "Zr": 5.58}, "how_its_cells_were_made": "The learned potential PET-MAD-S 1.6 cooled 6 melts of about 98 atoms (starting temperature 3700 to 4300 K) at 82 to 95 K/ps, with its pressure corrected to DFT's, to 45% of their starting temperature, and then to 300 K in a few ps. VASP, in r²SCAN+rVV10 without spin, then relaxed each glass's atoms and volume at 0 K. Springs kept the hot anions from pairing. So fast a quench leaves more disorder than a real glass has, and the composition may really crystallise or unmix.", "cell": "Number 5 of 6. One cell's values scatter about the glass's.", "atoms_in_the_cell": {"Al": 8, "N": 30, "O": 29, "Si": 25, "Zr": 6}, "structure": {"method": "A learned potential's quench, last relaxed in r²SCAN+rVV10 by our DFT code.", "cubic_cell_side_angstrom": 10.42, "positions_angstrom": {"Al": [[4.88, 2.01, 0.64], [7.17, 8.98, 5.32], [2.41, 9.98, 1.09], [2.66, 7.04, 2.14], [0.06, 2.54, 2.29], [8.51, 3.65, 3.68], [5.75, 5.46, 7.17], [3.18, 8.27, 9.1]], "N": [[7.33, 10.27, 3.93], [1.21, 3.39, 1.17], [6.43, 8.78, 1.68], [7.86, 7.53, 4.55], [10.39, 6.51, 3.87], [0.35, 5.34, 8.9], [7.94, 9.08, 7.09], [2.02, 2.17, 9.2], [8.45, 0.16, 1.39], [3.28, 8.44, 7.11], [1.93, 9.36, 9.89], [2.76, 3.47, 5.04], [1.53, 9.45, 5.1], [7.78, 2.5, 4.84], [4.56, 5.34, 5.77], [9.43, 0.33, 9.0], [7.24, 1.34, 7.38], [2.96, 8.83, 2.39], [1.8, 5.39, 6.53], [9.37, 0.43, 5.88], [7.22, 7.49, 9.69], [0.76, 0.8, 1.23], [1.01, 6.51, 1.24], [2.87, 1.61, 6.92], [6.0, 7.31, 7.18], [6.77, 10.24, 9.71], [9.98, 0.83, 3.54], [4.92, 1.81, 9.17], [8.08, 4.81, 10.06], [0.99, 10.29, 7.6]], "O": [[7.91, 5.25, 3.67], [3.6, 5.92, 1.16], [10.3, 3.49, 3.78], [3.68, 3.93, 7.85], [4.67, 8.45, 9.96], [5.6, 5.3, 8.93], [3.88, 3.66, 0.56], [8.81, 6.91, 1.65], [4.86, 4.56, 3.04], [0.06, 2.69, 7.38], [8.52, 6.38, 7.91], [5.19, 2.34, 5.87], [5.83, 1.0, 1.78], [6.15, 3.46, 1.07], [3.6, 0.88, 4.28], [8.68, 3.12, 1.94], [9.46, 5.14, 5.79], [2.73, 6.06, 3.72], [5.32, 9.05, 5.32], [5.19, 10.0, 7.64], [9.99, 8.34, 9.52], [5.01, 7.05, 3.61], [3.22, 1.2, 0.99], [7.02, 4.09, 6.92], [6.05, 5.89, 1.07], [0.8, 7.73, 7.28], [7.98, 2.2, 10.05], [10.41, 8.82, 2.39], [2.58, 6.57, 8.98]], "Si": [[3.21, 4.49, 6.37], [7.73, 3.44, 0.6], [1.38, 6.3, 7.87], [7.49, 7.67, 7.91], [10.28, 7.18, 2.34], [4.84, 4.72, 1.4], [1.73, 9.0, 6.76], [3.55, 2.35, 8.35], [9.98, 10.33, 2.03], [3.61, 2.05, 5.42], [5.98, 0.7, 8.46], [6.77, 2.58, 6.23], [8.22, 0.59, 10.18], [6.19, 8.75, 10.4], [0.42, 9.67, 9.13], [4.94, 8.6, 6.87], [6.68, 5.84, 9.94], [8.59, 0.18, 7.43], [6.91, 10.32, 2.25], [1.82, 1.97, 0.47], [1.29, 1.6, 7.7], [8.42, 0.98, 4.51], [4.32, 5.67, 4.14], [0.24, 0.03, 4.92], [8.9, 6.23, 4.63]], "Zr": [[6.87, 7.09, 2.77], [9.45, 6.6, 10.07], [1.13, 4.9, 4.64], [2.01, 4.98, 0.13], [9.26, 4.37, 7.7], [3.53, 9.36, 4.21]]}}, "density": {"method": "The volume that VASP's r²SCAN+rVV10 gave after the learned potential's quench.", "known_error": "It was 4% from the measured density (root mean square) in 45 oxide glasses and dense films.", "g_per_cm3": 3.45}, "thermal_conductivity": {"method": "Calculated by the harmonic theory of Allen and Feldman, in r²SCAN+rVV10 without spin, by our plane-wave PAW DFT code. That relaxed the cell's atoms again at its volume, to 0.003 eV/Å, and found its force constants by perturbation theory, at 500 eV and Γ. They were interpolated to 4×4×4 wavevectors, with the long-ranged forces of the Born charges. A mode's diffusivity sums its couplings to the others by the heat flux, and we gave that sum's delta function a Gaussian's standard deviation of 1.6 meV, which is four spacings of the lower half of the modes. The modes have Bose–Einstein statistics, and the structure is frozen at every temperature. Anharmonicity, the long free paths of sound waves, any electrons' heat and a film's interfaces are left out.", "known_error": "It usually reads low, and it failed its check on films. For about 55 bulk oxide glasses at room temperature, it gave a median 0.8 of the measured value, and 0.65 to 1.1 for eight in ten. About a quarter of those were measured as diffusivities, which we multiplied by our own heat capacities. For 19 oxide and nitride films the median was 0.8 too, but that range was 0.5 to 1.6, and it predicted the changes between one laboratory's films no better than assuming none. In–Zn and In–Ga–Zn oxides read 0.45 to 0.75, and no oxide of Hf or Zr could be checked. Other temperatures are nearly unchecked, and the cold values can be much lower still, as Si₃N₄'s was at 100 K.", "at_300_k_w_per_m_k": 1.15, "along_x_y_and_z_at_300_k_w_per_m_k": [1.17, 1.15, 1.13], "by_temperature_w_per_m_k": {"100 K": 0.472, "150 K": 0.721, "200 K": 0.908, "250 K": 1.05, "300 K": 1.15, "400 K": 1.29, "500 K": 1.37, "600 K": 1.43}}, "dielectric_response": {"method": "Perturbation theory in r²SCAN+rVV10 by our DFT code, on a shifted 2×2×2 mesh, with the ions' part from the harmonic modes at Γ. One soft mode can dominate that part in a cell.", "known_error": "These weren't themselves checked against measurements. In 356 oxide cells both constants were a median 2% above those of a method in VASP, whose static constant erred by about 25% against measured oxides. That one was 1.6 to 1.8 times too high for five of nine films with much La or Zr, and only 0.4 to 0.6 of the four highest measured constants, those of Nb₂O₅, SrTa₂O₆, LaLuO₃ and a bismuth borate.", "electronic_dielectric_constant": 3.85, "static_dielectric_constant": 10.1, "mean_born_charges_e": {"Al": 2.98, "N": -2.45, "O": -2.14, "Si": 3.33, "Zr": 4.72}}, "run_times": ["r²SCAN+rVV10 relaxation, perturbation theory with a field and Allen–Feldman sums in our DFT code (98 atoms): 404 s on 16 vCPUs (AMD EPYC)."]}